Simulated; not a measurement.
{"molecule": "ZnEt2(NHMe2)", "what": "The cross section and rate for the ionisation of (dimethylamine)diethylzinc by electrons, with its polarisability, in the gas", "formula": "C6H17NZn", "ligands": {"Et": "ethyl", "NHMe2": "dimethylamine"}, "about": "Each species is calculated as one molecule in vacuum, in its lowest form found. Molecules are chosen to fill series, and some have never been made.", "series": ["The ions of Zn(NHMe2)X2, in the gas", "The ions of ZnEt2L (L neutral), in the gas"], "method": {"structure": "The lowest form found of the neutral, a singlet, from starts that the learned potential OrbMol-v2 proposed. It was relaxed in ωB97X-D3(BJ), in PySCF.", "cross_section": "The binary-encounter-Bethe (BEB) model of Kim and Rudd (Phys. Rev. A 50, 3954), a formula with no fitted constant, on the binding and kinetic energies of Hartree–Fock orbitals from PySCF 2.15.1. Those are in def2-TZVP. The level with the largest share (100%) of the orbital that ωB97X-D3(BJ)'s ion lacks is moved to ωB97M-V's vertical ionisation energy, as is any that lies above that, and the others keep Hartree–Fock's energies, which are often too deep. The rates depend strongly on those levels, so they're rougher than the peak. It's the total over all the ions that a collision gives, but leaves out excitation followed by autoionisation. Orbitals of like energies are listed together. Atoms beyond Ne have that basis uncontracted, and SBKJC core potentials, after Huo and Kim (Chem. Phys. Lett. 319, 576). Ionisation from those cores is left out.", "on_G₀W₀'s_levels": "The same sum, on ωB97X-D3(BJ)'s orbitals in that basis, with their binding energies from PySCF's G₀W₀ (density-fitted, by analytic continuation), and with no level moved. Each estimates a band of the photoelectron spectrum, without spin–orbit coupling, though beyond about 20 eV a real band often breaks up into satellites. Levels that DFT puts deeper than 40 eV only keep DFT's energies, and are marked so. A level's make-up is Löwdin's, in the free atoms' orbitals.", "dipole_and_polarisability": "ωB97M-V without its VV10 term, in PySCF, with all electrons in x2c-TZVPPall and diffuse functions. The polarisability is the electronic part alone, from the dipole in small static fields."}, "checks_against_measurements": ["On 13 measured peak cross sections of main-group molecules (etchants, CO2 and halides of Si, Ga, Ge and Sn), BEB on Hartree–Fock's levels is off by a mean of 1.54 Å² (20.6%), and it misses the limits that were set beforehand (20% in values, 50% in their differences, and 85% of those with the right sign). Its mean signed error is -9.8%, and its largest is 3.71 Å². Its differences between related molecules are 38% off, and 10 of the 11 that are clearly not zero have the right sign. On those 13, BEB on G₀W₀'s levels is off by 22.7%, and misses the limits too. On 7 more (alcohols, oxides of nitrogen and C2H2), which are too few to judge, the two are off by 12.5% and 20.6%, or 16.1% and 19.5% with a rough value for SiMe4.", "The rates, and the cross sections away from the peak, aren't checked.", "On 240 measured photoelectron bands up to 20 eV, of 50 small closed-shell molecules with no metal (matched in order), G₀W₀ is off by a mean of 0.24 eV (1.6%) and at most 1.0 eV, which passes the limit of 3% that was set beforehand. On 58 measured first bands of closed shells, many with heavy atoms, G₀W₀ is off by a mean of 0.15 eV (1.3%) and at most 0.5 eV, which passes the limit of 3% that was set beforehand. Radicals' aren't checked.", "On 16 measured polarisabilities (of hydrides, halides, three metallocenes and OsO4), ωB97M-V is off by a mean of 0.31 Å³ (3.6%), which passes the limit of 6% that was set beforehand, as do its trends. It had no case like this one, so this counts as unchecked."], "vertical_ionisation_energy_eV": {"ωB97M-V": 7.94, "PBE0-D3(BJ)": 7.62, "r²SCAN-D4": 7.48, "B2GP-PLYP-D3(BJ)": 7.79}, "Hartree–Fock_orbitals_[binding_eV,kinetic_eV,electrons]": [[8.6, 33.6, 2, "moved to the ionisation energy"], [9.6, 43.0, 2], [12.1, 38.4, 2], [12.3, 28.6, 4], [12.9, 33.6, 4], [14.6, 30.9, 6], [15.1, 28.0, 4], [15.4, 25.2, 2], [15.4, 28.1, 2], [16.9, 36.1, 2], [17.6, 36.2, 2], [18.8, 50.7, 2], [19.5, 250.2, 2], [20.0, 287.8, 8], [21.5, 42.0, 2], [21.9, 64.1, 2], [24.1, 38.5, 2], [26.5, 35.6, 6], [33.7, 47.0, 2], [104.6, 151.2, 6], [156.8, 79.2, 2], [305.1, 436.0, 12], [424.2, 601.9, 2]], "BEB_cross_section_Å²": {"8 eV": 0.0131, "10 eV": 0.516, "12 eV": 1.19, "15 eV": 3.09, "20 eV": 7.78, "30 eV": 14.9, "50 eV": 20.9, "70 eV": 22.3, "100 eV": 21.9, "200 eV": 17.7, "500 eV": 10.7, "1000 eV": 6.61}, "its_peak": {"eV": 76, "Å²": 22.4}, "BEB_rate_coefficient_for_Maxwellian_electrons_m³_per_s": {"kT = 2 eV": {"value": 7.3e-16, "with_the_methods'_highest_and_lowest_ionisation_energies": [7.3e-16, 9e-16]}, "kT = 3 eV": {"value": 4.9e-15, "with_the_methods'_highest_and_lowest_ionisation_energies": [4.9e-15, 5.6e-15]}, "kT = 5 eV": {"value": 3e-14, "with_the_methods'_highest_and_lowest_ionisation_energies": [3e-14, 3.1e-14]}, "kT = 10 eV": {"value": 1.5e-13, "with_the_methods'_highest_and_lowest_ionisation_energies": [1.5e-13, 1.6e-13]}}, "on_G₀W₀'s_levels": {"G₀W₀_levels_[binding_eV,kinetic_eV,electrons,make-up]": [[8.1, 36.0, 2, "79% C 2p"], [8.9, 55.8, 2, "39% C 2p, 26% N 2p"], [11.2, 38.8, 2, "33% N 2p, 27% C 2p"], [11.5, 34.7, 2, "48% C 2p, 47% H 1s"], [11.8, 30.0, 2, "51% C 2p, 47% H 1s"], [11.9, 41.0, 2, "73% C 2p"], [12.2, 37.7, 2, "74% C 2p, 21% H 1s"], [13.7, 36.0, 4, "52% C 2p, 34% H 1s"], [13.7, 43.1, 2, "60% C 2p, 28% H 1s"], [14.1, 42.9, 2, "56% C 2p, 32% H 1s"], [14.2, 50.2, 2, "54% C 2p, 31% H 1s"], [14.5, 28.3, 2, "62% C 2p, 33% H 1s"], [14.5, 42.9, 2, "57% C 2p, 34% H 1s"], [15.2, 262.7, 8, "86% Zn 3d"], [15.4, 253.0, 2, "83% Zn 3d"], [15.9, 72.1, 2, "41% C 2p, 26% N 2p"], [16.5, 53.2, 2, "43% C 2p, 22% N 2p"], [17.6, 36.2, 2, "35% C 2p, 34% N 2p"], [19.2, 35.2, 2, "39% C 2s, 37% H 1s"], [19.4, 39.8, 2, "38% C 2s, 35% H 1s"], [21.7, 38.7, 2, "36% H 1s, 27% C 2s"], [23.1, 35.7, 4, "60% C 2s, 31% H 1s"], [23.6, 37.4, 2, "50% C 2s, 31% H 1s"], [29.1, 47.8, 2, "47% N 2s, 21% C 2s"], [89.0, 150.5, 6, "100% Zn 3p", "DFT's"], [136.2, 78.8, 2, "99% Zn 3s", "DFT's"], [279.2, 435.5, 12, "99% C 1s", "DFT's"], [393.0, 601.4, 2, "100% N 1s", "DFT's"]], "BEB_cross_section_Å²": {"10 eV": 0.533, "12 eV": 1.32, "15 eV": 3.73, "20 eV": 8.83, "30 eV": 16.4, "50 eV": 22.8, "70 eV": 24.3, "100 eV": 23.9, "200 eV": 19.5, "500 eV": 11.9, "1000 eV": 7.37}, "its_peak": {"eV": 77, "Å²": 24.4}, "BEB_rate_coefficient_for_Maxwellian_electrons_m³_per_s": {"kT = 2 eV": 8e-16, "kT = 3 eV": 5.6e-15, "kT = 5 eV": 3.3e-14, "kT = 10 eV": 1.7e-13}, "agreement": "Its first level, at 8.08 eV, is 2% above ωB97M-V's vertical ionisation energy. Its peak is 9% above that on Hartree–Fock's levels, and its rate at kT = 3 eV is 13% above theirs."}, "in_ωB97M-V": {"dipole_moment_D": 3.75, "mean_polarisability_Å³": 17.0}, "atoms_in_ωB97X-D3(BJ)_Å": "Zn 0.000 0.000 0.000; C 2.948 0.063 0.494; C 1.589 -0.151 1.176; H 3.120 -0.669 -0.313; H 3.017 1.062 0.030; H 3.802 -0.024 1.193; H 1.478 0.573 2.007; H 1.578 -1.144 1.668; C -2.541 0.320 -1.564; C -1.010 0.369 -1.670; H -2.903 -0.680 -1.263; H -2.927 1.039 -0.819; H -3.051 0.556 -2.515; H -0.704 1.362 -2.049; H -0.676 -0.340 -2.451; C -1.632 -2.223 1.212; N -1.642 -0.769 1.383; C -1.478 -0.360 2.778; H -2.401 -2.731 1.822; H -0.645 -2.612 1.506; H -1.799 -2.470 0.153; H -2.509 -0.397 1.012; H -0.488 -0.682 3.132; H -1.522 0.737 2.850; H -2.249 -0.793 3.442", "run_times": ["ωB97X-D3(BJ) relaxations of a neutral species, with its vibrations, and its single points in four functionals and with spin–orbit coupling, and its ions at that structure, its Hartree–Fock orbitals and its dipole in small fields, in PySCF (25 atoms): 1,685 s on 8 vCPUs (AMD EPYC).", "ωB97X-D3(BJ) single points of a neutral and its cation, with the neutral's Hartree–Fock orbitals and G0W0 levels, in PySCF (25 atoms): 251 s on 8 vCPUs (AMD EPYC)."]}